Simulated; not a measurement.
{"formula": "MgZn3S4", "space_group": "P-43m", "property": "second-order optical susceptibility", "method": {"name": "r²SCAN perturbation theory to third order, for the electrons at low frequency with the ions held", "program": "The DFT code, with our own scripts for the figures over directions", "known_error": "In our tests on 17 crystals with gaps over 1.5 eV in r²SCAN, a main entry was typically 15% from the one measured with infrared light and at worst 3 times it, in NaNO₂, and small entries were far rougher."}, "notes": ["The response has local fields but no excitons, and keeps r²SCAN's own gap, which is about 2.9 eV on its k-mesh, though a mesh can miss the band edges.", "d is half of χ⁽²⁾, in Voigt's notation with x, y and z along a, b and c. Symmetry, and Kleinman's at low frequency, gives the entries that aren't listed, and all change sign in the inverted crystal.", "A powder's d is Kurtz and Perry's root mean square over orientations, which ignores phase matching. The largest d is a size, without its sign.", "A direction in square brackets is a lattice vector's.", "The remaining notes are on the crystal's structure and ground state.", "The gap in r²SCAN is typically 20 to 30% too narrow, by our tests."], "values": {"powder_d_pm_per_V": 5.73, "largest_d_with_pump_and_harmonic_polarised_alike_pm_per_V": 7.83, "light_polarised_for_that_d": "along [111]", "d_pm_per_V": {"d14": 6.78}, "refractive_index": 2.229, "miller_ratio_pm_per_V": 0.092}, "structure": {"cell": {"a": 5.458}, "sites": [["Mg", "1a", 0, 0, 0], ["Zn", "3c", 0, 0.5, 0.5], ["S", "4e", 0.2562, 0.2562, 0.2562]], "relaxed_in": "r²SCAN", "starting_structure": "a calculated one from the Materials Project"}, "ground_state": {"method": "r²SCAN", "program": "dft", "energy_above_hull_meV_per_atom": 19, "magnetic_order": "none"}, "notes_on_the_results": {"notes": ["Miller's ratio is the powder's d over the cube of the mean linear susceptibility. The run bounds its own numerical error at 0.01 pm/V in an entry of d."]}, "run_times": {"this_property": ["r²SCAN DFPT Raman tensors and χ⁽²⁾ with their ground state (8 atoms, 5×5×5 k-mesh, further k-points of its own for the field's response): 27 s on 16 vCPUs (AMD EPYC)."]}}